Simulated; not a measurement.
{"formula": "TlLaSeS", "space_group": "R3m", "property": "refractive index and optical absorption", "method": {"name": "r²SCAN+rVV10 by independent particles, moved to HSE06's gap, without excitons, local fields, phonons or spin–orbit coupling", "program": "dft", "known_error": "In our tests on 54 crystals with direct gaps over 1.2 eV, it missed the refractive index measured below the gap by 3% on average, while Abbe numbers were about a quarter too high, and absorption near the edge was often only half the measured."}, "notes": ["If p, d or f levels of Tl form a band edge, spin–orbit coupling mixes them, which can shrink the spread between polarisations. r²SCAN+rVV10 misplaces the f levels of La, so the transitions from or to them are unreliable.", "The onsets share the error of HSE06's gap. In our tests on 150 semiconductors to which it gave 1 to 4 eV, HSE06 missed the measured gap by 0.3 eV on average, and was up to about 1 eV too narrow in ionic ones.", "Coordinates of k are in the reciprocal axes of the conventional cell.", "The remaining notes are on the crystal's structure and ground state.", "The gap in r²SCAN+rVV10 is typically 20 to 30% too narrow, by our tests."], "caution": "Some of these results are doubtful; see the notes after them.", "values": {"refractive_index_at_long_wavelengths": 2.63, "electronic_permittivity": 6.92, "refractive_index_at_589_nm": 2.86, "refractive_index_at_589_nm_by_polarisation": {"across c": 2.86, "along c": 2.87}, "birefringence_at_long_wavelengths": 0.005, "birefringence_at_589_nm": 0.007, "abbe_number": null, "onset_of_direct_absorption_at_1_per_μm_eV": 2.98, "onset_above_band_gap_eV": 0.63, "onset_of_direct_absorption_at_10_per_μm_eV": 3.5, "direct_absorption_at_589_nm_per_μm": 0, "efficiency_of_an_ideal_solar_cell_0.5_μm_thick_by_direct_absorption_percent": 3.6}, "structure": {"cell": {"a": 4.322, "c": 22.451}, "sites": [["Tl", "3a", 0, 0, 0], ["La", "3a", 0, 0, 0.4967], ["Se", "3a", 0, 0, 0.2398], ["S", "3a", 0, 0, 0.7657]], "relaxed_in": "r²SCAN+rVV10", "starting_structure": "a calculated one from the Open Quantum Materials Database"}, "ground_state": {"method": "r²SCAN+rVV10", "program": "dft", "energy_above_hull_meV_per_atom": 23, "magnetic_order": "none"}, "notes_on_the_results": {"notes": ["Every transition is moved up by 0.21 eV, which makes the least direct gap 2.92 eV, as in HSE06. The band gap in HSE06 is 2.35 eV, and without phonons nothing is absorbed between the two.", "The transition across r²SCAN+rVV10's least direct gap, at the zone-boundary point k = (0, 0, 1.5), is allowed: its Kane energy 2|p|²/m is 1.15 eV, as a mean over polarisations (0.00 across c and 3.4 along c).", "Some polarisation reaches 1 per μm at 2.94 eV, and at 3.13 eV all of them do, a spread of 0.19 eV. By axis, it is first reached at 3.13 eV across c and 2.94 eV along c.", "Up to 10 eV, the mean ε₂, smoothed by 0.1 eV, has peaks of 13 at 3.9 eV, 14 at 4.5 eV, 2.9 at 7.9 eV and 2.7 at 9.0 eV.", "The mean index rises by 0.2141 from 656 to 486 nm, for an Abbe number of 8.7, which doesn't count, since with phonons the crystal would absorb some of that light across its indirect gap.", "Sunlight (AM1.5G) offers 8.2 mA/cm² above the band gap of 2.35 eV, of which a film 500 nm thick on a mirror, with no reflection at its front, absorbs 2.0 by direct transitions. With only the radiative loss of a perfect absorber with that gap, a film's efficiency would be 3.6%. With so indirect a gap a real film also absorbs with a phonon's help, as silicon does, and could be far more efficient.", "Spin–orbit coupling, which is left out, narrows the least direct gap by 0.17 eV, and may move the onsets by as much."]}, "run_times": {"this_property": ["HSE06 single point with band energies (4 atoms, 81 k-points, bands at 4 k-points): 9 s on 16 vCPUs (AMD EPYC).", "r²SCAN+rVV10 single point with independent-particle optics (4 atoms, 196 k-points, 57 bands, k·p interpolation between the k-points): 38 s on 4 vCPUs (AMD EPYC).", "r²SCAN+rVV10 single point with independent-particle optics (4 atoms, 196 k-points, 1 k-point for the optics, 22 empty bands): 21 s on 4 vCPUs (Intel Xeon).", "Together these used 6.3 vCPU-minutes."]}}